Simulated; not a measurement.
{"formula": "Na5CoO2Te", "space_group": "P4/mmm", "property": "magnetocrystalline anisotropy and orbital moments", "method": {"name": "r²SCAN with spin–orbit coupling, in the projected form, by second variation", "program": "dft", "known_error": "Our tests hardly cover such a crystal, and so don't give its error. r²SCAN has no unique form for spins that can tilt. On 60 random magnets with small cells, in the DFT code but with older PAW data and coarser k-meshes, the spin–orbit part in its multicollinear form, which we trust less, differed from the projected form's by a median of 21%, and had the other sign for 6. In the projected form, second variation came within 10% of self-consistent runs for 56 of the 58 of those that had both."}, "notes": ["In the calculated order, spins are opposed in all of the Co–Co pairs at 4.75 Å and in none at 6.71 Å. The real crystal's pattern can be another.", "None of the insulators with first-row d³ or high-spin d⁵ ions that we set against measurement had a measured anisotropy over 0.3 meV per magnetic atom. Where the calculated one was larger, PBE and r²SCAN have differed by as much as a factor of two or three.", "The anisotropy is for 0 K, and includes the dipolar energy. We haven't tested the orbital moments against measurements.", "The remaining notes are on the crystal's structure and ground state.", "r²SCAN can choose the wrong magnetic order, or give one to a crystal that really has none."], "caution": "Some of these results are doubtful; see the notes after them.", "structure": {"cell": {"a": 4.746, "c": 8.155}, "sites": [["Na", "1a", 0, 0, 0], ["Na", "4i", 0, 0.5, 0.2663], ["Co", "1b", 0, 0, 0.5], ["O", "2g", 0, 0, 0.2871], ["Te", "1c", 0.5, 0.5, 0]], "relaxed_in": "r²SCAN", "starting_structure": "a calculated one from the Alexandria database"}, "values": {"anisotropy_constant_MJ_per_m3": -0.71, "anisotropy_energy_meV_per_magnetic_atom": -0.82, "easy_plane_at_right_angles_to": "c", "direction_is_clear_of_the_known_error": null, "orbital_moments_μB": {"spins along c": {"Co": 0.01, "O": -0.001}, "spins along a": {"Co": 0.072, "O": 0.002}}}, "ground_state": {"method": "r²SCAN", "program": "dft", "energy_above_hull_meV_per_atom": 0, "magnetic_order": "antiferromagnetic"}, "notes_on_the_results": {"notes": ["These values may be far off, even in sign, since it is an insulator whose Co has 4 of one spin's d orbitals, and 2 of the other's, over 80% full.", "Spin–orbit coupling is added to the collinear state by second variation. In r²SCAN the spin moments within atomic spheres are Co ±1.67, O ±0.15 μB. Without spin–orbit coupling, and on a rough k-mesh, the gap is about 1.1 eV.", "The spins come out lying in the plane at right angles to c. Along c they cost 0.82 meV per magnetic atom more, so K = −0.71 MJ/m³.", "In meV per magnetic atom, the energy along a less that along c is made of −0.84 from spin–orbit coupling in second variation and +0.02 from the dipolar fields between the atoms (without a sample's shape). Half the change in each element's spin–orbit energy is Na +0.00, Co −0.79, O −0.05, Te +0.00. That splits what two elements cause together equally between them, and would add up to the first part if second order were exact.", "Orbital moments are means over a site's atoms, projected on orthogonalised (Löwdin) atomic orbitals, in second variation, and positive where parallel to the atom's spin.", "The dipolar part is summed over the spin density of the run without spin–orbit coupling. It leaves out each atom's field on itself, taking an atom to be all the points that lie nearest to it.", "In its projected form, r²SCAN sees the spin density only along the direction that is being tested, so a tilt of the spins away from that direction has no exchange field.", "By the DFT code's own check, the state without spin–orbit coupling may be unstable. No lower one was sought, and it could have another anisotropy.", "The finest k-mesh has 256 points, with a smearing of 0.05 eV. The directions are compared by their free energies at that smearing. The PAW data and the cutoff, of 594 eV, are the defaults of the DFT code.", "The remaining notes are on the crystal's structure and ground state.", "Without a U, the gap in r²SCAN of a compound with moments on an open d shell can be several times too narrow."]}, "run_times": {"this_property": ["r²SCAN single point (18 atoms, 32 k-points, spin-polarised): 10 s on 4 vCPUs (Intel Xeon).", "NumPy and SciPy, dipolar sum over the spin density: 9 s on 4 vCPUs (Intel Xeon).", "r²SCAN single point with force-theorem magnetic anisotropy, continued from the converged state, 2 runs (18 atoms, 32 k-points, spin-polarised): 57 s and 1.8 min (256-point k-mesh for the non-self-consistent bands) on 4 vCPUs (Intel Xeon).", "Together these used 12 vCPU-minutes."]}}